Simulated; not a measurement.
{"formula": "AlMo4Te4Se4", "space_group": "F-43m", "property": "effective masses", "method": {"name": "r²SCAN without spin–orbit coupling or phonons, as the bare bands' conductivity masses, averaged over each edge's carriers at 300 K", "program": "The DFT code and BoltzTraP2 26.3.1"}, "notes": ["The distance to the next band is the least at one k-point, among the states within 0.1 eV of the edge.", "The masses are averaged over magnetic domains.", "A density-of-states mass is that of one band with both spins which would hold as many carriers.", "Spin–orbit coupling on its heavy atoms can change the masses markedly.", "The moments are held in their order, which a real crystal may have lost at 300 K. Another order, even of nearly the same energy, can halve or double a heavy mass.", "Coordinates of k are in the reciprocal axes of the conventional cell.", "The remaining notes are on the crystal's structure and ground state.", "r²SCAN can choose the wrong magnetic order, or give one to a crystal that really has none."], "caution": "Some of these results are doubtful; see the notes after them.", "values": {"electron_mass_mₑ": 9.0, "electron_density_of_states_mass_mₑ": 5.3, "effective_density_of_conduction_states_at_300_K_per_cm3": 3.1e+20, "conduction_bottom_at": "X", "distance_to_the_next_conduction_band_of_its_spin_eV": 0.84, "distance_to_the_conduction_bottom_of_the_other_spin_eV": 0.82, "hole_mass_mₑ": 5.6, "hole_density_of_states_mass_mₑ": 6.0, "effective_density_of_valence_states_at_300_K_per_cm3": 3.7e+20, "valence_top_at": "near k = (0.33, 0.07, 0)", "distance_to_the_next_valence_band_of_its_spin_eV": 0.0, "distance_to_the_valence_top_of_the_other_spin_eV": 0.0}, "structure": {"cell": {"a": 10.758}, "sites": [["Al", "4a", 0, 0, 0], ["Mo", "16e", 0.4051, 0.4051, 0.4051], ["Te", "16e", 0.137, 0.137, 0.137], ["Se", "16e", 0.6301, 0.6301, 0.6301]], "relaxed_in": "r²SCAN", "starting_structure": "a calculated one, made by putting other elements into a structure from the Materials Project or the Crystallography Open Database and relaxing it with the learned potential PET-OMat"}, "ground_state": {"method": "r²SCAN", "program": "dft", "energy_above_hull_meV_per_atom": 6, "magnetic_order": "ferromagnetic", "kind_of_order_is_decided_in_this_method": false}, "notes_on_the_results": {"notes": ["HSE06 puts the valence top at Γ, so the holes' masses may differ from these.", "The gap of these bands, 0.35 eV, is well under HSE06's, 0.87, but HSE06 can overstate the gaps of such compounds, so either may be the nearer.", "The real crystal may be a metal, without these band edges.", "The remaining notes are on the crystal's structure and ground state.", "The magnetic order is undecided, since the lowest states are too close to rank with confidence.", "A distortion to a lower symmetry strains the crystal by up to 0.9% and shifts atoms by up to 0.05 Å, which is averaged out in the structure that is given.", "In r²SCAN, a gap as narrow as this crystal's is often half the real one, or less."], "on_the_method": {"known_error": "We have no test on magnets or on bands as narrow as its electrons' and holes', whose masses depend strongly on the functional, and whose real carriers often hop as small polarons."}}, "run_times": {"this_property": ["r²SCAN single point with band energies, 6 runs (13 atoms, 5×5×5 k-mesh, spin-polarised): from 17 s (bands at 1 k-point) to 1.8 min (bands at 320 k-points) on 16 vCPUs (AMD EPYC), summing to 5.8 min.", "BoltzTraP2, band interpolation and Boltzmann transport (13 atoms, 7 bands, 358 irreducible k-points): 6 s on 4 vCPUs (AMD EPYC).", "Together these used 93 vCPU-minutes."]}}